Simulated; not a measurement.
{"formula": "ZnS", "space_group": "P6_3mc", "property": "relaxed structure and ground state", "method": {"name": "rVV10", "program": "VASP 6.6.1", "in_general": "The crystal is relaxed with density functional theory in VASP, a plane-wave PAW code, using rVV10, a nonlocal van der Waals functional, with spin. DFT starts from a learned potential's guess (PET-MAD or PET-OMat) where that lies near the starting structure, and from the starting structure too where the guess goes far. A few collinear magnetic orders are tried wherever a moment survives, and the relaxation keeps the starting symmetry unless such an order lowers it. All this is at 0 K, for perfectly ordered crystals, without zero-point energy, spin–orbit coupling or a Hubbard U. VASP gives the energies, forces and stresses, and our own optimiser moves the atoms and the cell, with the stress corrected for the finite cutoff."}, "structure": {"cell": {"a": 3.852, "c": 6.33}, "sites": [["Zn", "2b", "1/3", "2/3", 0], ["S", "2b", "1/3", "2/3", 0.3738]], "relaxed_in": "rVV10", "starting_structure": "a measured one from the Crystallography Open Database", "before_relaxation": {"space_group": "P6_3mc", "cell": {"a": 3.823, "c": 6.261}, "sites": [["Zn", "2b", "1/3", "2/3", 0], ["S", "2b", "1/3", "2/3", 0.3748]]}}, "values": {"volume_Å3_per_atom": 20.34, "density_g_per_cm3": 3.98, "formation_energy_eV_per_atom": -0.856, "band_gap_eV": 1.81, "least_direct_gap_eV": 1.81, "magnetic_order": "none"}, "measured": ["Measured at an unlisted temperature: a = 3.823 Å and c = 6.261 Å (Kisi and Elcombe, Acta Crystallographica C, 1989; COD 1100044). The relaxed volume is 2.6% larger. In the measured cell, the relaxed fractional coordinates put every atom within 0.01 Å of its measured place."], "notes_on_the_results": {"notes": ["Relaxed ZnS: space group P6_3mc, 4 atoms in the primitive cell, 20.34 Å³ per atom, 3.98 g/cm³", "Neighbours: Zn has 4 S (3 at 2.36 and 1 at 2.37 Å) [ZnS₄ tetrahedron]. S has 4 Zn (3 at 2.36 and 1 at 2.37 Å). The shortest Zn–Zn distance is 3.85 Å.", "Formation energy: −0.856 eV per atom, from hcp Zn (space group P6_3/mmc) and orthorhombic S₈ (space group Fddd).", "Magnetism: no moments survive from a start with parallel spins.", "Band gap (rVV10): 1.81 eV, direct, at Γ."]}, "run_times": {"this_calculation": ["VASP, rVV10 single point, 2 runs (4 atoms): 17 s (320 k-points) and 20 s (75 k-points, spin-polarised, light settings) on 16 vCPUs (AMD EPYC).", "The learned potential PET-OMat, finite-difference Hessian to precondition DFT's relaxation (4 atoms): 8 s on 4 vCPUs (AMD EPYC).", "VASP, rVV10 relaxation (4 atoms, 75 k-points, 3 steps): 34 s on 16 vCPUs (AMD EPYC).", "VASP, rVV10 single point with band energies (4 atoms, 144 k-points, bands at 91 k-points): 20 s on 16 vCPUs (AMD EPYC).", "Together these used 25 vCPU-minutes."]}}